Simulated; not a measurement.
{"formula": "Zr3CoRh2", "space_group": "Cmmm", "property": "plasma frequency and Fermi velocity", "method": {"name": "r²SCAN", "program": "The DFT code and BoltzTraP2 26.3.1", "known_error": "In our tests on 28 metals, its plasma frequencies missed the measured ones by 13% in the median and were mostly too high, most of all in the magnets Fe and FeSn, at 1.7 and 2.6 times the measured."}, "notes": ["BoltzTraP2 interpolated the bands from 4445 irreducible k-points. The sums over the Fermi surface are at 300 K, without spin–orbit coupling. The plasma frequency is Drude's, unscreened. All electrons are taken to have one mean free path λ, which isn't calculated. Correlations that make electrons heavier are left out.", "These are the figures of the magnetic order that is given, and can change much with that order.", "The remaining notes are on the crystal's structure and ground state.", "r²SCAN puts the magnetic metals Cr, Fe and Co too low in energy beside many of their compounds, so one that has been made can seem unstable, most of all where that element is among its competing phases.", "r²SCAN can give a metal moments that are too large, or that the real one lacks, and can choose the wrong order."], "values": {"plasma_frequency_eV": 3.91, "rms_fermi_velocity_1e5_m_per_s": 4.03, "resistivity_times_mean_free_path_1e-16_ohm_m2": 14.2, "lowest_plasma_frequency_eV": 3.43, "highest_plasma_frequency_eV": 4.28, "resistivity_times_mean_free_path_along_best_axis_1e-16_ohm_m2": 12.3, "resistivity_times_mean_free_path_along_worst_axis_1e-16_ohm_m2": 16.7}, "structure": {"cell": {"a": 4.585, "b": 13.793, "c": 6.576}, "sites": [["Zr", "4k", 0, 0, 0.2478], ["Zr", "8n", 0, 0.3315, 0.2451], ["Co", "4i", 0, 0.1678, 0], ["Rh", "2b", 0.5, 0, 0], ["Rh", "2c", 0.5, 0, 0.5], ["Rh", "4j", 0, 0.1652, 0.5]], "relaxed_in": "r²SCAN", "starting_structure": "a calculated one from the Alexandria database"}, "ground_state": {"method": "r²SCAN", "program": "dft", "energy_above_hull_meV_per_atom": 42, "magnetic_order": "antiferromagnetic"}, "notes_on_the_results": {"notes": ["The plasma frequency is 4.28 eV along a, 3.96 along b and 3.43 along c, with a root mean square of 3.91. On their own k-mesh, these sums have 0.62 states per eV and atom at the Fermi level.", "The resistivity times λ is 12.3 × 10⁻¹⁶ Ω m² along a, 14.3 along b and 16.7 along c, with a harmonic mean of 14.2."]}, "run_times": {"this_property": ["r²SCAN single point with band energies, 40 runs (24 atoms, 216 k-points, spin-polarised): from 70 s (bands at 38 k-points) to 7.0 min (bands at 247 k-points) on 16 vCPUs, summing to 2.6 h.", "BoltzTraP2, band interpolation and Boltzmann transport, 5 runs (24 atoms): from 4 s (26 bands, 38 irreducible k-points) to 31 s (28 bands, 1,530 irreducible k-points) on 4 vCPUs (AMD EPYC), summing to 58 s.", "BoltzTraP2, band interpolation and Boltzmann transport (24 atoms, 28 bands, 4,445 irreducible k-points): 75 s on 32 vCPUs (Intel Xeon).", "Together these used 42 vCPU-hours."]}}